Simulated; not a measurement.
{"material": "amorphous SiO₂/largely crystalline HfO₂ with an oxide layer of 75% Pb and 25% Ce", "family": "dipole layers between amorphous silica and largely crystalline hafnia", "design": {"dopant": "Pb", "codopant": "Ce", "share": 25}, "added_cations_1e14_per_cm2": {"Ce": 1.81, "Pb": 5.44}, "method": "Learned potentials made this structure. NEP89 quenched the two films, and PET-MAD relaxed them, and then, with every mass set to 25 u, melted the middle of the stack at 5000 K, held it at 3200 K for 4.5 ps, cooled it to 1400 K in 9 ps and then to 100 K, and relaxed it. r²SCAN at 500 eV (PAW, Γ point, dipole correction) then relaxed it for up to 12 steps, towards 0.12 eV/Å. Atoms tagged 0 stayed where the potentials put them, and those tagged 2 moved as one body. The undoped stacks' and crystalline oxides' values were calculated beforehand in the DFT code, with the same PAW files. A threshold shift is the vacuum step of a blank, which is the same stack with a layer of HfO₂, less this stack's.", "check_against_measurements": "This method missed its check: for six elements, differences between mean shifts were 0.32 V off, where 0.25 was allowed and predicting no change gives 0.44. That supports a large change's direction, and not its size. The other quantities are unchecked. No measured shift was compared for Ce. No measured shift was compared for Pb.", "limits": "There is no silicon channel, gate metal or fixed charge, and the layer was put at the interface by hand. The potentials have no explicit long-range electrostatics. PET-MAD's energies favour large dipoles more than r²SCAN's do, so it probably exaggerates differences between layers. The slab's free faces can set its gap. The melt's height is fixed by an assumed volume for each oxide, which the added thickness mostly repeats.", "note": "This is one small glass. Its step scatters from glass to glass by 0.6 to 1.2 V, depending on the layer, so only the mean of many is a prediction. A state's shares are as the DFT code divides it among the atoms, and another division would give other shares.", "zero_of_the_shifts": "The blank only adds HfO₂ to HfO₂, which should shift nothing, yet its vacuum step lies 0.26 ± 0.05 V from that of the stack with no layer, for an unknown cause. So the zero of these shifts is unsure by about that much, and those from the blank were mostly more negative than the measured ones.", "threshold_shift_of_all_cells_V": {"mean": -0.707, "standard_error": 0.065, "cells": 122, "mean_from_the_stack_with_no_layer": -0.448}, "r2SCAN": {"vacuum_step_hafnia_less_silica_eV": -0.391, "slab_gap_eV": 1.361, "highest_filled_state_shares": {"O": 0.96, "Si": 0.0, "Hf": 0.04, "Pb": 0.0, "Ce": 0.0}, "lowest_empty_state_shares": {"O": 0.04, "Si": 0.0, "Hf": 0.0, "Pb": 0.0, "Ce": 0.96}, "threshold_shift_V": -0.525, "largest_force_left_eV_per_angstrom": 0.117, "dopants": {"Ce": {"effective_coordination_number": 5.26, "oxygen_bond_angstrom": 2.234, "share_of_its_oxygens_on_Si": 0.09, "share_of_its_oxygens_on_Hf": 0.91}, "Pb": {"effective_coordination_number": 3.42, "oxygen_bond_angstrom": 2.38, "share_of_its_oxygens_on_Si": 0.44, "share_of_its_oxygens_on_Hf": 0.67}}, "Si_O_Si_bridges": 43, "oxygens_on_one_Si": 10, "O_O_bonds": 0}, "structure_from_the_learned_potentials": {"cell_angstrom": [10.5, 10.5, 30.0], "elements": "O O O O O O O O O O Si O O Si O Si O Si Si Si O O Si O Si Si O O O O O O O O O Si Si Si Si O O O O Si Si Si Si O O O O O O Si O Si Si Si O Si Si O O O Si O O O O O O O O O Hf O O Hf O O O O Hf Hf O Hf Hf O O O O O O O Hf Hf Hf O O O Hf O O O O Hf O O O O O Hf Hf O O O O Hf O O O Hf Hf O O Hf Hf O O O Hf O Hf O O Hf Hf O Hf O Hf O O O O Pb O O Pb O O Ce O O O Pb Pb O Pb O Ce Pb", "tags": "111111010110011001101100110001111110100000001100101011010100010101000000212212122222111121121111122112211112221212222211212122112222211111212211111111111111111111", "positions_angstrom": [[0.502, 4.953, 16.027], [2.339, 6.665, 15.488], [9.51, 10.005, 11.066], [1.302, 0.535, 10.249], [8.34, 6.971, 10.742], [3.909, 7.242, 13.452], [4.453, 9.65, 6.966], [1.604, 4.459, 12.692], [8.537, 1.467, 6.518], [7.77, 8.674, 12.538], [4.603, 6.201, 12.421], [7.376, 3.233, 5.205], [0.946, 4.693, 7.206], [2.973, 3.566, 12.68], [5.812, 0.26, 10.867], [6.876, 3.673, 9.128], [5.668, 2.308, 6.73], [6.162, 0.879, 12.349], [1.498, 2.139, 10.519], [7.638, 4.477, 6.246], [7.581, 4.597, 10.23], [6.996, 2.11, 9.542], [7.037, 1.801, 5.99], [3.736, 7.984, 9.025], [3.788, 7.215, 15.116], [10.401, 10.294, 9.76], [4.227, 7.091, 6.618], [0.634, 2.072, 6.798], [2.06, 8.692, 7.1], [0.16, 7.439, 16.745], [4.211, 4.665, 12.784], [4.187, 6.329, 10.87], [9.795, 9.889, 13.799], [0.25, 2.58, 11.477], [9.681, 3.794, 13.632], [10.15, 5.696, 7.23], [1.261, 6.242, 16.615], [1.544, 3.213, 7.536], [5.978, 0.838, 9.377], [6.539, 0.26, 5.613], [0.088, 8.867, 8.932], [5.784, 6.479, 8.595], [7.687, 3.846, 7.744], [4.573, 2.698, 7.856], [7.115, 7.568, 11.577], [4.934, 7.225, 9.754], [0.469, 8.68, 7.35], [9.09, 5.178, 6.105], [6.001, 8.144, 10.554], [5.279, 3.87, 8.77], [5.297, 0.017, 13.449], [10.352, 9.984, 6.574], [2.849, 2.569, 11.359], [8.83, 9.979, 12.551], [9.738, 0.863, 8.705], [0.088, 3.976, 12.313], [5.798, 6.813, 6.988], [8.898, 5.568, 10.198], [4.536, 1.378, 8.811], [9.944, 0.983, 7.104], [3.575, 8.362, 7.436], [6.244, 6.484, 12.494], [6.461, 5.6, 6.159], [3.1, 2.621, 13.965], [6.073, 9.755, 6.829], [5.774, 2.417, 12.466], [9.519, 5.755, 8.723], [6.605, 8.215, 6.677], [3.15, 3.108, 7.195], [6.627, 10.364, 8.245], [1.504, 2.949, 9.123], [10.481, 7.232, 6.833], [4.704, 1.143, 22.978], [8.359, 6.384, 19.147], [1.202, 7.864, 24.368], [1.199, 9.118, 22.785], [4.979, 6.275, 15.617], [6.451, 5.279, 23.267], [4.353, 1.592, 18.005], [1.204, 6.392, 22.98], [6.45, 3.904, 24.738], [8.198, 9.12, 22.785], [9.951, 5.281, 23.268], [4.704, 2.612, 24.369], [6.104, 7.763, 20.877], [8.311, 0.451, 20.418], [9.435, 3.786, 15.622], [8.165, 5.389, 16.228], [8.201, 6.395, 22.977], [1.917, 5.946, 18.053], [8.91, 2.404, 20.167], [1.205, 3.866, 22.788], [5.968, 10.434, 16.495], [5.088, 9.403, 18.729], [4.674, 9.312, 20.682], [1.144, 9.698, 20.06], [3.788, 10.223, 17.242], [2.953, 1.465, 24.795], [2.951, 3.906, 24.746], [7.758, 0.704, 12.67], [8.335, 4.344, 20.029], [9.947, 1.466, 24.795], [2.954, 6.716, 24.795], [6.405, 0.105, 21.126], [10.364, 0.34, 18.899], [8.05, 7.329, 20.908], [0.469, 7.851, 20.016], [6.451, 9.156, 24.743], [8.202, 1.148, 22.969], [4.702, 6.394, 22.976], [2.976, 10.498, 21.015], [9.949, 0.03, 23.268], [4.729, 6.161, 20.55], [6.45, 6.713, 24.794], [9.952, 6.716, 24.794], [4.708, 9.119, 22.783], [4.699, 3.867, 22.787], [2.951, 0.03, 23.268], [4.801, 5.573, 18.699], [6.728, 5.38, 21.065], [1.201, 1.142, 22.985], [5.989, 5.429, 17.182], [4.703, 7.864, 24.367], [8.526, 8.944, 16.698], [2.952, 9.157, 24.736], [8.202, 2.614, 24.364], [6.968, 9.362, 17.99], [8.153, 8.976, 19.683], [8.202, 3.872, 22.782], [6.456, 1.463, 24.792], [8.201, 7.864, 24.369], [9.95, 3.907, 24.739], [6.454, 0.027, 23.267], [10.029, 10.395, 21.25], [7.077, 3.952, 18.404], [0.0, 2.345, 18.691], [8.766, 6.971, 17.28], [9.613, 5.63, 21.179], [1.202, 2.616, 24.372], [5.303, 3.713, 16.211], [2.952, 5.278, 23.272], [9.947, 9.157, 24.74], [2.289, 9.73, 18.38], [2.821, 0.779, 15.841], [3.05, 5.156, 21.096], [6.536, 3.86, 13.866], [1.818, 2.641, 19.215], [3.505, 7.728, 20.449], [6.306, 8.96, 14.766], [7.755, 2.605, 15.516], [10.308, 2.351, 16.705], [1.152, 5.85, 20.051], [7.559, 0.754, 18.522], [6.714, 7.381, 17.384], [3.972, 8.743, 15.643], [2.898, 3.013, 16.354], [3.0, 0.346, 13.664], [9.967, 5.048, 11.273], [3.691, 2.351, 20.241], [10.052, 4.369, 18.92], [6.439, 2.113, 17.17], [10.45, 9.966, 16.044]]}, "structure_after_r2SCAN": {"cell_angstrom": [10.5, 10.5, 30.0], "elements": "O O O O O O O O O O Si O O Si O Si O Si Si Si O O Si O Si Si O O O O O O O O O Si Si Si Si O O O O Si Si Si Si O O O O O O Si O Si Si Si O Si Si O O O Si O O O O O O O O O Hf O O Hf O O O O Hf Hf O Hf Hf O O O O O O O Hf Hf Hf O O O Hf O O O O Hf O O O O O Hf Hf O O O O Hf O O O Hf Hf O O Hf Hf O O O Hf O Hf O O Hf Hf O Hf O Hf O O O O Pb O O Pb O O Ce O O O Pb Pb O Pb O Ce Pb", "tags": "111111010110011001101100110001111110100000001100101011010100010101000000212212122222111121121111122112211112221212222211212122112222211111212211111111111111111111", "positions_angstrom": [[0.546, 4.596, 15.954], [2.351, 6.319, 15.373], [9.492, 9.99, 11.048], [1.319, 0.484, 10.198], [8.365, 6.951, 10.714], [3.93, 7.052, 13.405], [4.453, 9.65, 6.966], [1.619, 4.353, 12.648], [8.537, 1.467, 6.518], [7.792, 8.588, 12.53], [4.637, 6.042, 12.36], [7.376, 3.233, 5.205], [0.946, 4.693, 7.206], [2.978, 3.439, 12.652], [5.806, 0.187, 10.825], [6.876, 3.673, 9.128], [5.668, 2.308, 6.73], [6.111, 0.706, 12.352], [1.507, 2.082, 10.483], [7.638, 4.477, 6.246], [7.591, 4.581, 10.229], [6.988, 2.111, 9.552], [7.037, 1.801, 5.99], [3.736, 7.984, 9.025], [3.795, 6.909, 15.056], [10.39, 10.282, 9.755], [4.227, 7.091, 6.618], [0.634, 2.072, 6.798], [2.06, 8.692, 7.1], [0.206, 7.082, 16.701], [4.237, 4.509, 12.708], [4.196, 6.237, 10.822], [9.828, 9.845, 13.757], [0.245, 2.504, 11.419], [9.692, 3.63, 13.581], [10.15, 5.696, 7.23], [1.301, 5.895, 16.526], [1.544, 3.213, 7.536], [5.978, 0.838, 9.377], [6.539, 0.26, 5.613], [0.088, 8.867, 8.932], [5.784, 6.479, 8.595], [7.687, 3.846, 7.744], [4.573, 2.698, 7.856], [7.125, 7.496, 11.558], [4.922, 7.202, 9.755], [0.469, 8.68, 7.35], [9.09, 5.178, 6.105], [5.988, 8.097, 10.578], [5.279, 3.87, 8.77], [5.262, -0.251, 13.374], [10.352, 9.984, 6.574], [2.863, 2.464, 11.318], [8.827, 9.922, 12.542], [9.738, 0.863, 8.705], [0.098, 3.884, 12.278], [5.798, 6.813, 6.988], [8.917, 5.538, 10.202], [4.536, 1.378, 8.811], [9.944, 0.983, 7.104], [3.575, 8.362, 7.436], [6.273, 6.36, 12.43], [6.461, 5.6, 6.159], [3.039, 2.476, 13.928], [6.073, 9.755, 6.829], [5.645, 2.213, 12.543], [9.519, 5.755, 8.723], [6.605, 8.215, 6.677], [3.15, 3.108, 7.195], [6.627, 10.364, 8.245], [1.504, 2.949, 9.123], [10.481, 7.232, 6.833], [4.745, 0.665, 22.829], [8.398, 5.968, 19.035], [1.243, 7.386, 24.218], [1.24, 8.64, 22.635], [4.99, 5.955, 15.526], [6.492, 4.802, 23.118], [4.386, 1.267, 17.922], [1.245, 5.915, 22.831], [6.491, 3.427, 24.588], [8.239, 8.642, 22.636], [9.993, 4.804, 23.118], [4.745, 2.135, 24.22], [6.151, 7.335, 20.704], [8.344, 0.04, 20.295], [9.476, 3.441, 15.562], [8.205, 5.035, 16.169], [8.242, 5.918, 22.828], [1.994, 5.556, 17.942], [8.968, 1.992, 20.036], [1.246, 3.389, 22.638], [5.994, 10.107, 16.386], [5.112, 9.053, 18.594], [4.708, 8.874, 20.537], [1.181, 9.247, 19.938], [3.803, 9.89, 17.144], [2.995, 0.987, 24.646], [2.992, 3.428, 24.597], [7.714, 0.607, 12.66], [8.357, 3.918, 19.898], [9.988, 0.988, 24.646], [2.995, 6.239, 24.646], [6.444, -0.344, 20.986], [10.438, -0.064, 18.752], [8.089, 6.92, 20.772], [0.496, 7.399, 19.865], [6.492, 8.679, 24.594], [8.243, 0.67, 22.82], [4.743, 5.917, 22.827], [3.002, 10.042, 20.878], [9.99, -0.448, 23.119], [4.774, 5.722, 20.426], [6.492, 6.236, 24.645], [9.993, 6.238, 24.644], [4.749, 8.641, 22.633], [4.74, 3.39, 22.637], [2.992, -0.447, 23.118], [4.847, 5.14, 18.579], [6.755, 4.929, 20.931], [1.242, 0.665, 22.835], [6.036, 5.087, 17.065], [4.744, 7.386, 24.218], [8.539, 8.59, 16.556], [2.993, 8.679, 24.587], [8.243, 2.136, 24.214], [7.0, 9.008, 17.867], [8.197, 8.573, 19.537], [8.243, 3.394, 22.632], [6.497, 0.985, 24.643], [8.242, 7.387, 24.219], [9.991, 3.43, 24.59], [6.495, -0.45, 23.118], [10.071, 9.952, 21.093], [7.096, 3.56, 18.284], [0.058, 1.948, 18.591], [8.809, 6.629, 17.191], [9.666, 5.163, 21.034], [1.243, 2.138, 24.222], [5.353, 3.383, 16.05], [2.994, 4.8, 23.123], [9.988, 8.68, 24.591], [2.312, 9.347, 18.253], [2.873, 0.514, 15.756], [3.086, 4.709, 20.944], [6.569, 3.645, 13.853], [1.849, 2.367, 19.136], [3.551, 7.284, 20.298], [6.279, 8.655, 14.658], [7.789, 2.294, 15.425], [10.356, 1.957, 16.595], [1.177, 5.376, 19.908], [7.598, 0.383, 18.411], [6.749, 7.017, 17.308], [3.961, 8.414, 15.632], [2.956, 2.756, 16.331], [2.964, 0.202, 13.568], [9.975, 4.995, 11.276], [3.723, 1.974, 20.164], [10.056, 3.963, 18.733], [6.461, 1.755, 17.063], [10.489, 9.7, 16.032]]}, "run_times": ["melt and quench of 2 cells with the learned potential PET-MAD, 64 runs (162 atoms): 2,190 to 7,304 s each on 4 vCPUs (AMD EPYC, Intel Xeon).", "r²SCAN relaxation, 128 runs (162 atoms): 320 to 14,587 s each on 16 vCPUs (AMD EPYC, Intel Xeon).", "HSE06 single point, 3 runs (162 atoms): 591 to 923 s each on 16 vCPUs (AMD EPYC)."]}